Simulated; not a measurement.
{"formula": "Ag4ZrF10", "space_group": "I4/m", "property": "band gap", "method": {"name": "HSE06, without phonons or spin–orbit coupling", "program": "dft", "known_error": "We have no test on such magnets, and in our tests on 44 magnetic insulators of 3d metals HSE06 missed the measured gap by 0.7 eV on average."}, "notes": ["The least direct gap is taken within one spin.", "Coordinates of k are in the reciprocal axes of the conventional cell.", "The remaining notes are on the crystal's structure and ground state.", "Without a U, r²SCAN can turn an insulating oxide or halide with moments into a metal.", "r²SCAN can give a metal moments that are too large, or that the real one lacks, and can choose the wrong order."], "caution": "The crystal's structure or ground state is in some doubt; see the notes after the results.", "values": {"band_gap_eV": 0.34, "gap_type": "indirect", "valence_top_at": "Γ", "conduction_bottom_at": "zone-boundary point k = (0.5, 0.5, 0.5)", "least_direct_gap_eV": 0.51, "least_direct_gap_at": "zone-boundary point k = (1, 0, 0)", "sizes_of_the_largest_moments_within_atomic_spheres_μB": {"Ag": 0.35, "F": 0.19}}, "structure": {"cell": {"a": 8.623, "c": 5.409}, "sites": [["Ag", "8h", 0.1966, 0.4113, 0], ["Zr", "2a", 0, 0, 0], ["F", "4d", 0, 0.5, 0.25], ["F", "16i", 0.1148, 0.1657, 0.2286]], "relaxed_in": "r²SCAN", "starting_structure": "a calculated one from the Alexandria database"}, "ground_state": {"method": "r²SCAN", "program": "dft", "energy_above_hull_meV_per_atom": 42, "band_gap_eV": 0.0, "magnetic_order": "ferromagnetic", "kind_of_order_is_decided_in_this_method": false}, "notes_on_the_results": {"notes": ["Both edges belong to the minority spin.", "The remaining notes are on the crystal's structure and ground state.", "The magnetic order is undecided, since the lowest states are too close to rank with confidence.", "The ground state's Fermi level lies about 0.2 eV below a gap of about 2.7 eV, with 2 holes between them for every 15 atoms."]}, "run_times": {"this_property": ["HSE06 single point with band energies, 2 runs (15 atoms, 5×5×5 k-mesh, spin-polarised): 1.7 min (bands at 5 k-points) and 1.8 min (bands at 3 k-points) on 16 vCPUs (AMD EPYC).", "PBEsol+U single point, 2 runs (15 atoms, 3×3×3 k-mesh, spin-polarised): 6 s each on 4 vCPUs (AMD EPYC).", "PBEsol+U search for the lowest filling of the orbitals (15 atoms, 3×3×3 k-mesh, spin-polarised, light settings): 6 s on 4 vCPUs (AMD EPYC).", "HSE06 single point with band energies (15 atoms, 5×5×5 k-mesh, bands at 5 k-points, spin-polarised): 3.4 min on 32 vCPUs (AMD EPYC).", "Together these used 2.8 vCPU-hours."]}}